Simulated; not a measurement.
{"formula": "La3ScMg4", "space_group": "P4/mmm", "property": "magnetic moments under pressure", "method": {"name": "r²SCAN, from cells of slightly less and more volume with the shape and atoms relaxed, at 0 K", "program": "dft", "known_error": "In our tests of r²SCAN on three strongly magnetic metals, the net moment's fall with pressure was within 12% of the measured one in two of them, but three times too small in YFe₂, and in 29 crystals whose d ln m/d ln V was 1 or more, another meta-GGA found no magnetic order in half, and typically differed by a factor of two in the rest."}, "caution": "Some of these results are doubtful; see the notes after them.", "values": {"log_moment_slope_with_log_volume": null, "hydrostatic_bulk_modulus_GPa": 35.0}, "structure": {"cell": {"a": 3.85, "c": 15.857}, "sites": [["La", "1a", 0, 0, 0], ["La", "2g", 0, 0, 0.2634], ["Sc", "1b", 0, 0, 0.5], ["Mg", "2h", 0.5, 0.5, 0.1307], ["Mg", "2h", 0.5, 0.5, 0.3972]], "relaxed_in": "r²SCAN", "starting_structure": "a calculated one from the Alexandria database"}, "ground_state": {"method": "r²SCAN", "program": "dft", "energy_above_hull_meV_per_atom": 36, "magnetic_order": "ferrimagnetic", "kind_of_order_is_decided_in_this_method": false}, "notes_on_the_results": {"notes": ["With 2% less and more volume (steps of 0.02 in ln V), and the shape and atoms relaxed, in the same magnetic order, the pressure changes by +0.69 and −0.71 GPa, which is a bulk modulus of 35.0 GPa. Each 1% of volume changes a by 0.41% and c by 0.18%.", "The integral of the spin density's size, which is 0.17 μB per atom, changes by −31.71% when squeezed and by +5.78% when stretched. Those make no single slope, as where the spin state changes. The squeezed side alone gives a d ln m/d ln V of 15.85 and the stretched side 2.89, and neither counts as a result.", "The remaining notes are on the crystal's structure and ground state.", "The magnetic order is undecided, since the lowest states are too close to rank with confidence. DFT often gives a metal weak moments that the real one lacks, so this one's may not be real."]}, "run_times": {"this_property": ["r²SCAN relaxation in a fixed cell, 7 runs (8 atoms, 392 k-points, spin-polarised): from 25 s (1 step) to 76 s (3 steps) on 16 vCPUs, summing to 5.8 min."]}}